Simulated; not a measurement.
{"formula": "Co4RhPd", "space_group": "F-43m", "property": "magnetocrystalline anisotropy and orbital moments", "method": {"name": "r²SCAN with spin–orbit coupling, by second variation with a local stand-in for r²SCAN's exchange–correlation kernel in the spins' response", "program": "dft", "known_error": "We haven't tested its orbital moments against measurements."}, "notes": ["Orbital moments are means over a site's atoms, within atomic spheres, in second variation, and positive where parallel to the atom's spin.", "The finest k-mesh has 512 points, with 53 empty bands and a smearing of 0.1 eV.", "The remaining notes are on the crystal's structure and ground state.", "r²SCAN puts the magnetic metals Cr, Fe and Co too low in energy beside many of their compounds, so one that has been made can seem unstable, most of all where that element is among its competing phases.", "r²SCAN can give a metal moments that are too large, or that the real one lacks, and can choose the wrong order."], "caution": "The crystal's structure or ground state is in some doubt; see the notes after the results.", "structure": {"cell": {"a": 6.642}, "sites": [["Co", "16e", 0.6253, 0.6253, 0.6253], ["Rh", "4a", 0, 0, 0], ["Pd", "4c", 0.25, 0.25, 0.25]], "relaxed_in": "r²SCAN", "starting_structure": "a calculated one from the Alexandria database"}, "values": {"anisotropy_constant_MJ_per_m3": null, "spin_magnetisation_T": 1.44, "orbital_moments_μB": {"spins along a": {"Co": 0.066, "Rh": 0.059, "Pd": 0.024}}}, "ground_state": {"method": "r²SCAN", "program": "dft", "energy_above_hull_meV_per_atom": 13, "magnetic_order": "ferromagnetic"}, "notes_on_the_results": {"notes": ["Spin–orbit coupling is added to the collinear state by second variation. In r²SCAN the spin moments within atomic spheres are Co 2.10, Rh 0.92, Pd 0.29 μB.", "The crystal and its order are cubic, so to second order in the coupling no direction is favoured. The fourth-order constant that is left isn't calculated. In a metal it is usually some hundredths of a MJ/m³, but can be much more where an atom has a large orbital moment.", "The remaining notes are on the crystal's structure and ground state.", "The ground state leaves out spin–orbit coupling, which is strong on Rh, and can change or remove the moments, and with them the order and any gap."]}, "run_times": {"this_property": ["r²SCAN single point with force-theorem magnetic anisotropy (6 atoms, 8×8×8 k-mesh, spin-polarised): 54 s on 4 vCPUs (Intel Xeon)."]}}